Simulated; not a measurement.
{"series": "Core levels after adsorption of compounds of Al on bare amorphous Al₂O₃", "what_changes": "the ligands", "about": "These values are gathered from the members' own records, and the series may have further members that aren't given here. A pair of members is compared in the methods that have both. The methods disagree on it if two put it in opposite orders, each by more than any stated margin, and it's otherwise too close to tell if one is within that margin. Signs are counted likewise. A percentage is null where the mean size is within the margin. Agreement between methods doesn't show that they're right.", "quantities": [{"quantity": "Al 2p3/2 binding energy from the clean face's vacuum level, in eV", "methods_and_checks": ["Plane-wave PAW DFT in VASP 6.6.1, as the difference of total energies with and without a core hole, corrected on a surface for the hole's periodic images. Each functional takes the same structure, which r²SCAN+rVV10 in our DFT code relaxed, mostly from a learned potential's proposal. Each element's binding energies are tied to one measured line, so the functionals' agreement on their size shows little, and it's their changes between members that test them. The runs have a frozen core, and on our test molecules r²SCAN's 2p shifts of Al, Si, P and S were on average 6 to 7% larger than all-electron PySCF's, by up to 0.6 eV, and some metals' were off by as large a share or more. A small shift whose initial- and final-state parts nearly cancel can be off by a larger one. A member with unlike atoms of an element gives the sort that its note names. Unless the quantity names an element, that atom can be of another element from one member to the next, as the one that binds comes first. Outside metals each face has its own zero, its vacuum level, so a change of binding energy between faces includes that of their potentials, and spectra wouldn't show it as it stands. Members can differ in their site and coverage, and their own records have the known errors."], "members": [{"member": "AlCl3", "note": "2p3/2 of Al in AlCl3, bonded to 3 Cl, and to 2 O of the surface; its own record has a doubt; its sort is unchecked against measurements", "r²SCAN": 81.17, "HSE06": 81.15, "PBEsol": 80.86}, {"member": "AlMe2Cl", "note": "2p3/2 of Al in AlMe2Cl, bonded to 2 C and Cl, and to O of the surface; its sort is unchecked against measurements", "r²SCAN": 79.15, "HSE06": 79.11, "PBEsol": 79.01}, {"member": "AlMe3", "note": "2p3/2 of Al in AlMe3, bonded to 3 C, and to O of the surface; its sort is unchecked against measurements", "r²SCAN": 79.01, "HSE06": 78.98, "PBEsol": 78.88}], "agreement": {"margin": 0.1, "all methods": {"on_each_member's_sign": {"agree": 3, "disagree": 0}, "on_each_pair's_order": {"agree": 3, "disagree": 0}}, "HSE06 against r²SCAN": {"on_each_member's_sign": {"agree": 3, "disagree": 0}, "on_each_pair's_order": {"agree": 3, "disagree": 0}, "mean_difference": -0.03, "mean_absolute_difference_as_percent_of_the_mean_size": 0.0, "mean_absolute_difference_in_changes_between_members_as_percent_of_their_mean_size": 0.9}, "PBEsol against r²SCAN": {"on_each_member's_sign": {"agree": 3, "disagree": 0}, "on_each_pair's_order": {"agree": 3, "disagree": 0}, "mean_difference": -0.193, "mean_absolute_difference_as_percent_of_the_mean_size": 0.2, "mean_absolute_difference_in_changes_between_members_as_percent_of_their_mean_size": 8.3}}}, {"quantity": "shift of the named atom's line from the free molecule's, in eV", "methods_and_checks": ["Plane-wave PAW DFT in VASP 6.6.1, as the difference of total energies with and without a core hole, corrected on a surface for the hole's periodic images. Each functional takes the same structure, which r²SCAN+rVV10 in our DFT code relaxed, mostly from a learned potential's proposal. Each element's binding energies are tied to one measured line, so the functionals' agreement on their size shows little, and it's their changes between members that test them. The runs have a frozen core, and on our test molecules r²SCAN's 2p shifts of Al, Si, P and S were on average 6 to 7% larger than all-electron PySCF's, by up to 0.6 eV, and some metals' were off by as large a share or more. A small shift whose initial- and final-state parts nearly cancel can be off by a larger one. A member with unlike atoms of an element gives the sort that its note names. Unless the quantity names an element, that atom can be of another element from one member to the next, as the one that binds comes first. Outside metals each face has its own zero, its vacuum level, so a change of binding energy between faces includes that of their potentials, and spectra wouldn't show it as it stands. Members can differ in their site and coverage, and their own records have the known errors."], "members": [{"member": "AlCl3", "note": "2p3/2 of Al in AlCl3, bonded to 3 Cl, and to 2 O of the surface; counted from free AlCl3's Al bonded to 3 Cl; its own record has a doubt; its sort is unchecked against measurements", "r²SCAN": -1.47, "HSE06": -1.49, "PBEsol": -1.55}, {"member": "AlMe2Cl", "note": "2p3/2 of Al in AlMe2Cl, bonded to 2 C and Cl, and to O of the surface; counted from free AlMe2Cl's Al bonded to 2 C and Cl; its sort is unchecked against measurements", "r²SCAN": -1.31, "HSE06": -1.33, "PBEsol": -1.36}, {"member": "AlMe3", "note": "2p3/2 of Al in AlMe3, bonded to 3 C, and to O of the surface; counted from free AlMe3's Al bonded to 3 C; its sort is unchecked against measurements", "r²SCAN": -0.33, "HSE06": -0.32, "PBEsol": -0.43}], "agreement": {"margin": 0.1, "all methods": {"on_each_member's_sign": {"agree": 3, "disagree": 0}, "on_each_pair's_order": {"agree": 3, "disagree": 0}}, "HSE06 against r²SCAN": {"on_each_member's_sign": {"agree": 3, "disagree": 0}, "on_each_pair's_order": {"agree": 3, "disagree": 0}, "mean_difference": -0.01, "mean_absolute_difference_as_percent_of_the_mean_size": 1.6, "mean_absolute_difference_in_changes_between_members_as_percent_of_their_mean_size": 2.6}, "PBEsol against r²SCAN": {"on_each_member's_sign": {"agree": 3, "disagree": 0}, "on_each_pair's_order": {"agree": 3, "disagree": 0}, "mean_difference": -0.0767, "mean_absolute_difference_as_percent_of_the_mean_size": 7.4, "mean_absolute_difference_in_changes_between_members_as_percent_of_their_mean_size": 4.4}}}, {"quantity": "Cl 2p3/2 binding energy from the clean face's vacuum level, in eV", "methods_and_checks": ["Plane-wave PAW DFT in VASP 6.6.1, as the difference of total energies with and without a core hole, corrected on a surface for the hole's periodic images. Each functional takes the same structure, which r²SCAN+rVV10 in our DFT code relaxed, mostly from a learned potential's proposal. Each element's binding energies are tied to one measured line, so the functionals' agreement on their size shows little, and it's their changes between members that test them. The runs have a frozen core, and on our test molecules r²SCAN's 2p shifts of Al, Si, P and S were on average 6 to 7% larger than all-electron PySCF's, by up to 0.6 eV, and some metals' were off by as large a share or more. A small shift whose initial- and final-state parts nearly cancel can be off by a larger one. A member with unlike atoms of an element gives the sort that its note names. Unless the quantity names an element, that atom can be of another element from one member to the next, as the one that binds comes first. Outside metals each face has its own zero, its vacuum level, so a change of binding energy between faces includes that of their potentials, and spectra wouldn't show it as it stands. Members can differ in their site and coverage, and their own records have the known errors."], "members": [{"member": "AlCl3", "note": "2p3/2 of Cl in AlCl3, bonded to Al, and to Al of the surface; the mean of 1 at 205.50 and 1 at 205.97 in r²SCAN; its own record has a doubt; its sort is unchecked against measurements", "r²SCAN": 205.74, "HSE06": 205.74, "PBEsol": 205.69}, {"member": "AlMe2Cl", "note": "2p3/2 of Cl in AlMe2Cl, bonded to Al, and to Al of the surface; its sort is unchecked against measurements", "r²SCAN": 205.45, "HSE06": 205.44, "PBEsol": 205.4}], "agreement": {"margin": 0.1, "all methods": {"on_each_member's_sign": {"agree": 2, "disagree": 0}, "on_each_pair's_order": {"agree": 1, "disagree": 0}}, "HSE06 against r²SCAN": {"on_each_member's_sign": {"agree": 2, "disagree": 0}, "on_each_pair's_order": {"agree": 1, "disagree": 0}, "mean_difference": -0.005, "mean_absolute_difference_as_percent_of_the_mean_size": 0.0, "mean_absolute_difference_in_changes_between_members_as_percent_of_their_mean_size": 3.4}, "PBEsol against r²SCAN": {"on_each_member's_sign": {"agree": 2, "disagree": 0}, "on_each_pair's_order": {"agree": 1, "disagree": 0}, "mean_difference": -0.05, "mean_absolute_difference_as_percent_of_the_mean_size": 0.0, "mean_absolute_difference_in_changes_between_members_as_percent_of_their_mean_size": 0.0}}}, {"quantity": "shift from the substrate's own line, of a surface atom that the species has changed, in eV", "methods_and_checks": ["Plane-wave PAW DFT in VASP 6.6.1, as the difference of total energies with and without a core hole, corrected on a surface for the hole's periodic images. Each functional takes the same structure, which r²SCAN+rVV10 in our DFT code relaxed, mostly from a learned potential's proposal. Each element's binding energies are tied to one measured line, so the functionals' agreement on their size shows little, and it's their changes between members that test them. The runs have a frozen core, and on our test molecules r²SCAN's 2p shifts of Al, Si, P and S were on average 6 to 7% larger than all-electron PySCF's, by up to 0.6 eV, and some metals' were off by as large a share or more. A small shift whose initial- and final-state parts nearly cancel can be off by a larger one. A member with unlike atoms of an element gives the sort that its note names. Unless the quantity names an element, that atom can be of another element from one member to the next, as the one that binds comes first. Outside metals each face has its own zero, its vacuum level, so a change of binding energy between faces includes that of their potentials, and spectra wouldn't show it as it stands. Members can differ in their site and coverage, and their own records have the known errors."], "members": [{"member": "AlCl3", "note": "1s of surface O bonded to 2 Al, and to Al of the species; the mean of 1 at 0.35 and 1 at 0.56 in r²SCAN; its own record has a doubt; its sort is unchecked against measurements", "r²SCAN": 0.45, "HSE06": 0.48, "PBEsol": 0.47}, {"member": "AlMe2Cl", "note": "1s of surface O bonded to 2 Al, and to Al of the species; its sort is unchecked against measurements", "r²SCAN": 0.02, "HSE06": 0.03, "PBEsol": 0.04}, {"member": "AlMe3", "note": "1s of surface O bonded to 2 Al, and to Al of the species; its sort is unchecked against measurements", "r²SCAN": -0.12, "HSE06": -0.12, "PBEsol": -0.1}], "agreement": {"margin": 0.1, "all methods": {"on_each_member's_sign": {"agree": 1, "disagree": 0, "too_close_to_tell": 2}, "on_each_pair's_order": {"agree": 3, "disagree": 0}}, "HSE06 against r²SCAN": {"on_each_member's_sign": {"agree": 2, "disagree": 0, "too_close_to_tell": 1}, "on_each_pair's_order": {"agree": 3, "disagree": 0}, "mean_difference": 0.0133, "mean_absolute_difference_as_percent_of_the_mean_size": 6.8, "mean_absolute_difference_in_changes_between_members_as_percent_of_their_mean_size": 5.3}, "PBEsol against r²SCAN": {"on_each_member's_sign": {"agree": 1, "disagree": 0, "too_close_to_tell": 2}, "on_each_pair's_order": {"agree": 3, "disagree": 0}, "mean_difference": 0.02, "mean_absolute_difference_as_percent_of_the_mean_size": 10.2, "mean_absolute_difference_in_changes_between_members_as_percent_of_their_mean_size": 0.0}}}, {"quantity": "C 1s binding energy from the clean face's vacuum level, in eV", "methods_and_checks": ["Plane-wave PAW DFT in VASP 6.6.1, as the difference of total energies with and without a core hole, corrected on a surface for the hole's periodic images. Each functional takes the same structure, which r²SCAN+rVV10 in our DFT code relaxed, mostly from a learned potential's proposal. Each element's binding energies are tied to one measured line, so the functionals' agreement on their size shows little, and it's their changes between members that test them. The runs have a frozen core, and on our test molecules r²SCAN's 2p shifts of Al, Si, P and S were on average 6 to 7% larger than all-electron PySCF's, by up to 0.6 eV, and some metals' were off by as large a share or more. A small shift whose initial- and final-state parts nearly cancel can be off by a larger one. A member with unlike atoms of an element gives the sort that its note names. Unless the quantity names an element, that atom can be of another element from one member to the next, as the one that binds comes first. Outside metals each face has its own zero, its vacuum level, so a change of binding energy between faces includes that of their potentials, and spectra wouldn't show it as it stands. Members can differ in their site and coverage, and their own records have the known errors."], "members": [{"member": "AlMe2Cl", "note": "1s of C in AlMe2Cl, bonded to 3 H and Al; its sort is unchecked against measurements", "r²SCAN": 288.86, "HSE06": 288.9, "PBEsol": 288.92}, {"member": "AlMe3", "note": "1s of C in AlMe3, bonded to 3 H and Al, and to Al of the surface; its sort is unchecked against measurements", "r²SCAN": 289.93, "HSE06": 289.97, "PBEsol": 289.96}], "agreement": {"margin": 0.1, "all methods": {"on_each_member's_sign": {"agree": 2, "disagree": 0}, "on_each_pair's_order": {"agree": 1, "disagree": 0}}, "HSE06 against r²SCAN": {"on_each_member's_sign": {"agree": 2, "disagree": 0}, "on_each_pair's_order": {"agree": 1, "disagree": 0}, "mean_difference": 0.04, "mean_absolute_difference_as_percent_of_the_mean_size": 0.0, "mean_absolute_difference_in_changes_between_members_as_percent_of_their_mean_size": 0.0}, "PBEsol against r²SCAN": {"on_each_member's_sign": {"agree": 2, "disagree": 0}, "on_each_pair's_order": {"agree": 1, "disagree": 0}, "mean_difference": 0.045, "mean_absolute_difference_as_percent_of_the_mean_size": 0.0, "mean_absolute_difference_in_changes_between_members_as_percent_of_their_mean_size": 2.8}}}]}